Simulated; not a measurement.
{"material": "amorphous Hf₇₇Al₁₅Zr₈ oxynitride with 42% N", "nominal_atomic_percent": {"Al": 5.79, "Hf": 29.72, "N": 25.79, "O": 35.61, "Zr": 3.09}, "how_its_cells_were_made": "The learned potential PET-MAD-S 1.6 cooled 6 melts of about 100 atoms (starting temperature 4300 to 4500 K) at 94 to 99 K/ps, with its pressure corrected to DFT's, to 45% of their starting temperature, and then to 300 K in a few ps. VASP, in r²SCAN+rVV10 without spin, then relaxed each glass's atoms and volume at 0 K. Springs kept the hot anions from pairing. So fast a quench leaves more disorder than a real glass has, and the composition may really crystallise or unmix.", "cell": "Number 1 of 6. One cell's values scatter about the glass's.", "atoms_in_the_cell": {"Al": 6, "Hf": 30, "N": 26, "O": 36, "Zr": 3}, "structure": {"method": "A learned potential's quench, last relaxed in r²SCAN+rVV10 by our DFT code.", "cubic_cell_side_angstrom": 10.83, "positions_angstrom": {"Al": [[3.63, 3.83, 2.36], [4.65, 7.51, 7.44], [3.87, 8.31, 4.31], [6.57, 6.56, 9.27], [8.74, 6.86, 1.72], [1.09, 1.89, 6.1]], "Hf": [[9.5, 6.8, 7.46], [9.3, 1.81, 4.19], [5.15, 3.35, 9.72], [1.07, 4.46, 4.88], [6.15, 8.98, 1.29], [3.55, 8.31, 10.15], [0.22, 4.64, 2.01], [2.03, 3.75, 10.34], [6.11, 10.46, 4.27], [7.24, 1.3, 1.5], [8.19, 4.13, 0.08], [3.81, 2.61, 6.8], [8.84, 0.43, 9.63], [6.44, 4.61, 6.59], [7.26, 1.66, 6.81], [1.77, 7.86, 7.41], [7.19, 7.61, 4.06], [0.57, 1.22, 1.22], [1.75, 10.44, 4.3], [6.13, 3.38, 3.72], [9.28, 9.78, 1.99], [3.79, 10.34, 6.78], [7.5, 9.1, 7.42], [5.35, 5.92, 1.14], [8.96, 4.89, 4.92], [10.21, 10.24, 6.46], [10.73, 8.71, 10.01], [10.72, 7.71, 4.56], [10.04, 3.51, 8.0], [1.76, 0.64, 9.06]], "N": [[6.94, 7.0, 1.89], [9.12, 8.28, 5.96], [2.69, 0.96, 5.86], [3.87, 1.01, 8.35], [10.13, 3.75, 3.66], [7.87, 7.47, 8.48], [3.77, 7.14, 1.11], [7.67, 9.42, 3.11], [10.81, 0.11, 10.47], [6.04, 3.04, 7.86], [7.57, 10.34, 0.34], [6.41, 4.96, 10.27], [7.7, 3.16, 5.31], [0.28, 7.26, 8.56], [0.16, 0.84, 4.82], [2.28, 9.59, 8.35], [10.77, 5.96, 5.8], [9.43, 9.79, 8.33], [4.45, 9.98, 0.18], [1.7, 8.61, 0.13], [2.41, 1.71, 0.06], [2.14, 3.53, 6.21], [9.41, 1.06, 2.21], [1.04, 9.05, 5.8], [5.22, 9.16, 8.08], [9.7, 8.1, 0.82]], "O": [[5.57, 10.77, 2.29], [7.14, 0.2, 8.35], [5.32, 8.27, 3.38], [0.25, 3.12, 0.71], [2.08, 0.42, 2.4], [6.96, 5.59, 4.74], [1.47, 5.46, 0.6], [3.46, 3.75, 8.8], [9.29, 5.28, 1.28], [2.37, 8.39, 3.45], [5.62, 0.73, 6.03], [4.49, 2.33, 2.75], [10.79, 9.34, 3.25], [5.7, 6.13, 7.68], [5.7, 7.58, 10.41], [8.2, 2.17, 10.68], [9.05, 6.72, 3.55], [0.78, 6.25, 3.22], [8.86, 1.99, 8.14], [6.46, 8.84, 5.59], [2.03, 3.92, 3.01], [5.49, 1.7, 0.06], [0.48, 0.91, 7.51], [8.52, 4.99, 6.99], [7.04, 1.43, 3.6], [4.98, 3.73, 5.45], [0.88, 3.01, 8.9], [10.46, 3.19, 6.04], [4.91, 4.92, 2.9], [9.32, 4.7, 9.41], [4.01, 10.04, 4.65], [3.9, 4.1, 0.6], [8.45, 0.34, 5.72], [3.32, 7.02, 8.51], [7.16, 3.45, 1.92], [3.68, 7.73, 5.98]], "Zr": [[1.87, 7.37, 1.68], [3.83, 0.8, 1.35], [5.37, 0.01, 9.38]]}}, "density": {"method": "The volume that VASP's r²SCAN+rVV10 gave after the learned potential's quench.", "known_error": "It was 4% from the measured density (root mean square) in 45 oxide glasses and dense films.", "g_per_cm3": 8.8}, "thermal_conductivity": {"method": "Calculated by the harmonic theory of Allen and Feldman, in r²SCAN+rVV10 without spin, by our plane-wave PAW DFT code. That relaxed the cell's atoms again at its volume, to 0.003 eV/Å, and found its force constants by perturbation theory, at 500 eV and Γ. They were interpolated to 4×4×4 wavevectors, with the long-ranged forces of the Born charges. A mode's diffusivity sums its couplings to the others by the heat flux, and we gave that sum's delta function a Gaussian's standard deviation of 1.2 meV, which is four spacings of the lower half of the modes. The modes have Bose–Einstein statistics, and the structure is frozen at every temperature. Anharmonicity, the long free paths of sound waves, any electrons' heat and a film's interfaces are left out.", "known_error": "It usually reads low, and it failed its check on films. For about 55 bulk oxide glasses at room temperature, it gave a median 0.8 of the measured value, and 0.65 to 1.1 for eight in ten. About a quarter of those were measured as diffusivities, which we multiplied by our own heat capacities. For 19 oxide and nitride films the median was 0.8 too, but that range was 0.5 to 1.6, and it predicted the changes between one laboratory's films no better than assuming none. In–Zn and In–Ga–Zn oxides read 0.45 to 0.75, and no oxide of Hf or Zr could be checked. Other temperatures are nearly unchecked, and the cold values can be much lower still, as Si₃N₄'s was at 100 K.", "at_300_k_w_per_m_k": 0.76, "along_x_y_and_z_at_300_k_w_per_m_k": [0.8, 0.687, 0.794], "by_temperature_w_per_m_k": {"100 K": 0.367, "150 K": 0.508, "200 K": 0.618, "250 K": 0.7, "300 K": 0.76, "400 K": 0.838, "500 K": 0.881, "600 K": 0.908}}, "dielectric_response": {"method": "Perturbation theory in r²SCAN+rVV10 by our DFT code, on a shifted 2×2×2 mesh, with the ions' part from the harmonic modes at Γ. One soft mode can dominate that part in a cell.", "known_error": "These weren't themselves checked against measurements. In 356 oxide cells both constants were a median 2% above those of a method in VASP, whose static constant erred by about 25% against measured oxides. That one was 1.6 to 1.8 times too high for five of nine films with much La or Zr, and only 0.4 to 0.6 of the four highest measured constants, those of Nb₂O₅, SrTa₂O₆, LaLuO₃ and a bismuth borate.", "electronic_dielectric_constant": 5.51, "static_dielectric_constant": 24.1, "mean_born_charges_e": {"Al": 2.91, "Hf": 4.83, "N": -3.21, "O": -2.6, "Zr": 4.98}}, "run_times": ["r²SCAN+rVV10 relaxation, perturbation theory with a field and Allen–Feldman sums in our DFT code (101 atoms): 933 s on 16 vCPUs (AMD EPYC)."]}